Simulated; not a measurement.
{"fragment": "CH3CC", "formula": "C3H3", "face": "Mo(111)", "about": "Part of a network of reactions for the thermal atomic layer deposition of Mo on itself. The slab was cut from the crystal at rev-vdW-DF2's lattice (a = 3.149 Å), and is 9.7 Å thick, with its lowest 50% of atoms held. In rev-vdW-DF2 its surface energy is 8% above that of the lowest face that was tried, (110). In rev-vdW-DF2's tests of this slab with Cl, CO and an adatom, a finer k-mesh than the energies' moved an energy of adsorption by up to 0.03 eV (1.5%), a wider cell (where the site was the same) by 0.010 eV (0.6%), and more held layers by 0.06 eV (3.7%), where the percentages are of those energies' mean size.", "method": "Plane-wave PAW DFT. rev-vdW-DF2 made the structures and vibrations, from starts that learned potentials proposed, and r²SCAN+rVV10, optB88-vdW and RPBE are single points on those structures. optB88-vdW is close kin to rev-vdW-DF2, so their agreement shows little, and RPBE has no dispersion, so it binds large fragments too weakly. A star marks what is adsorbed. Each fragment is alone in its cell on a clean face, where a film that grows is crowded and rough. Energies are electronic, with no zero-point energy unless they say so. The slab is Mo84, with its lowest 42 atoms held, in a cell of 1.20 nm² by 25 Å, with a dipole correction. Its k-mesh is 2×2 shifted for structures and 3×3 shifted for energies, which are extrapolated from a Gaussian smearing of 0.2 eV. Each energy had a search for lower electronic states. rev-vdW-DF2's also tested for a magnet, and the other methods have spin only where it found one. Free molecules and solids were relaxed in rev-vdW-DF2 too, in cells and meshes of their own, and each method has one cutoff for them and the slab. Atoms count as bonded within 1.22 times the sum of their covalent radii plus 0.1 Å, and hollows of different stacking aren't told apart. Wavenumbers are with the slab held still, so by the reduced mass the stretch of a bond to one of its atoms is too low, by up to about half where that atom is much the lighter.", "search": "The learned potential PET-MAD relaxed 112 starts, which were made by docking it at random sites. It then tried 64 changes to the lowest. Another learned potential relaxed 144 more starts. DFT relaxed 2 of the proposed structures.", "known_errors": ["Against 9 binding energies of H, O and small molecules on Ru, Rh and Ir, derived from measurements, the mean absolute error was 0.33 eV (29% of the mean size) in rev-vdW-DF2, 0.49 (43%) in r²SCAN+rVV10, 0.33 (29%) in optB88-vdW and 0.29 (25%) in RPBE. In rev-vdW-DF2, all of them were too strong. RPBE's error is mostly that of NH₃ and two alkanes, which it binds too weakly or not at all. In rev-vdW-DF2, 7 differences between them of over 0.2 eV (0.61 on average) were 25% off, and 100% had the right sign. So rev-vdW-DF2 missed our pass mark (0.2 eV and 25%, with differences under 50% off and 85% right in sign). Trends between faces are barely tested. No measured case had a halogen, a precursor or a large ligand, or was on Mo or a compound.", "A random 75 early fragments were searched again, about three times as hard and from another seed. In rev-vdW-DF2 that found a state over 0.1 eV lower (3% of a mean formation energy) in 6 of them, by at most 0.8 eV. The larger ones among them had had about 50 to 65 starts on PET-MAD, where later ones have 112."], "formation_energy_eV": {"reaction": "3 CH4(g) → CH3CC* + 4.5 H2(g)", "rev-vdW-DF2": 1.86, "r²SCAN+rVV10": 2.08, "optB88-vdW": 2.02, "RPBE": 3.02, "range": "1.16 eV, 52% of their mean size (0.22 eV without RPBE)", "signs": "agree"}, "in_rev-vdW-DF2": {"bonded": "C to 4 Mo (×2); C to 1 Mo", "bonds_to_the_slab_Å": {"C1–Mo(s)": [2.14, 2.16, 2.23, 2.23], "C2–Mo(s)": [2.24, 2.34, 2.39, 2.54], "C3–Mo(s)": [2.62]}, "own_bonds_Å": {"C1–C2": 1.45, "C2–C3": 1.53, "C3–H4": 1.14, "C3–H5": 1.1, "C3–H6": 1.1}, "bader_charge_e": -1.51, "bader_charges_e": {"C1": -0.92, "C2": -0.57, "C3": -0.05, "H4": -0.04, "H5": 0.02, "H6": 0.05}, "work_function_eV": {"clean": 4.27, "with_it": 4.04}, "d_band_centre_of_the_bonded_atoms_when_clean_eV": -0.16, "largest_move_of_a_slab_atom_Å": 0.14, "wavenumbers_cm-1": "134 168 225 309 325 377 417 561 849 949 988 1122 1326 1365 1434 2575 2942 2999", "poses_and_their_eV_above_it_on_the_structures_mesh": [["C to 4 Mo (×2); C to 1 Mo", 0.0], ["C to 4 Mo (×2); C to 1 Mo", 0.03]], "structure_Å": "C1 0.00 0.00 0.47; C2 0.28 1.39 0.78; C3 -0.27 1.96 2.08; H4 -1.37 2.26 2.02; H5 0.30 2.83 2.45; H6 -0.29 1.19 2.86; Mo(s) -0.36 0.89 -1.47; Mo(s) 0.58 -1.71 -0.69; Mo(s) -1.93 -1.02 0.04; Mo(s) 2.15 0.39 0.05; Mo(s) 1.41 2.85 -0.67; Mo(s) -1.23 3.27 0.03"}, "run_times": ["a search for a fragment's poses with the learned potential PET-MAD (90 atoms): 367 s on 16 vCPUs (Intel Xeon).", "relaxations with a learned potential, and not DFT (90 atoms): 16 s on one shared H100.", "rev-vdW-DF2 relaxation of a slab, 3 runs (84 to 90 atoms): 71 to 587 s each on 16 vCPUs (AMD EPYC, Intel Xeon).", "rev-vdW-DF2 single point on a slab, with a search for lower electronic states, 3 runs (84 to 90 atoms): 55 to 929 s each on 16 vCPUs (AMD EPYC, Intel Xeon).", "r²SCAN+rVV10 single point on a slab, with a search for lower electronic states, 2 runs (84 to 90 atoms): 183 to 294 s each on 16 vCPUs (AMD EPYC).", "optB88-vdW single point on a slab, with a search for lower electronic states, 2 runs (84 to 90 atoms): 81 to 100 s each on 16 vCPUs (Intel Xeon).", "RPBE single point on a slab, with a search for lower electronic states, 2 runs (84 to 90 atoms): 103 to 168 s each on 16 vCPUs (Intel Xeon).", "rev-vdW-DF2 force constants of an adsorbate by finite differences in the DFT code (90 atoms): 1,710 s on 16 vCPUs (Intel Xeon)."]}